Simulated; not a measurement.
{"formula": "Cu2RuGa", "space_group": "P4/mmm", "property": "optical response and colour of a metal", "method": {"name": "r²SCAN", "program": "dft", "known_error": "In our tests on 21 metals, its reflectance near 633 nm missed the measured one by 4 percentage points in the median, but by 19 to 28 in copper, TiN and AuAl₂, and in an earlier test by 38 in VN."}, "notes": ["The spectrum is that of independent particles, without local fields or spin–orbit coupling. The free electrons' damping isn't calculated, but taken as 0.1 eV. The transitions between bands are smeared by 0.1 eV, and their lifetimes, which would smooth peaks and dips, are left out.", "A reflectance is a flat surface's at normal incidence, and the colour is that of its mirror reflection in daylight. They and ε are means over polarisations. The film is free-standing and has that mean ε, and the sunlight is AM1.5G. The sphere is far smaller than the wavelength, and a value for a range is a mean over photon energy. The dip is the lowest clear local minimum from 390 to 750 nm, and its place is only rough.", "r²SCAN puts the filled d bands of Cu too high, so any transitions from them begin too low, in a true metal by some tenths of an eV. These are the figures of the magnetic order that is given, and can change much with that order. The plasma energy and colour can be far off if the moments are false.", "The lowest plasmon is taken as the first energy at which ε₁ rises through zero with an ε₂ under 2, or under 5 if that zero is sharp. The strongest peak of energy loss can lie far higher. Over 8 eV ε₁ often grazes zero, so the plasmon can be many eV wide, and another zero could have counted. Its energy hasn't been tested against measurement.", "The remaining notes are on the crystal's structure and ground state.", "r²SCAN can give a metal moments that are too large, or that the real one lacks, and can choose the wrong order."], "caution": "The crystal's structure or ground state is in some doubt; see the notes after the results.", "structure": {"cell": {"a": 3.595, "c": 3.942}, "sites": [["Cu", "2e", 0, 0.5, 0.5], ["Ru", "1a", 0, 0, 0], ["Ga", "1c", 0.5, 0.5, 0]], "relaxed_in": "r²SCAN", "starting_structure": "a calculated one from the Alexandria database"}, "values": {"unscreened_plasma_energy_of_free_electrons_eV": 4.5, "least_unscreened_plasma_energy_over_polarisations_eV": 4.12, "polarisation_of_plasmon_and_onset": "across c", "lowest_plasmon_eV": 16.39, "interband_onset_eV": null, "reflectance_percent": {"450 nm": 46, "550 nm": 53, "633 nm": 57, "650 nm": 57}, "permittivity_at_633_nm": {"ε1": -0.35, "ε2": 24}, "dip_in_reflectance": {"wavelength_nm": 420, "reflectance_percent": 45}, "interband_ε2": {"0.5 eV": 17, "0.75 eV": 26, "1 eV": 27, "1.25 eV": 24, "1.5 eV": 24, "2 eV": 24, "3 eV": 13, "5 eV": 6.6}, "plasmonic_quality_−ε1/ε2_at_633_nm": 0.01, "colour_CIELAB": {"L*": 78, "a*": 1, "b*": 8, "C*": 8}, "sunlight_absorbed_by_an_opaque_piece_percent": 45, "daylight_through_a_10_nm_film_percent": 24, "width_of_hyperbolic_range_eV": 0.0, "absorption_of_a_small_sphere_in_water_um2_per_um3": {"400 to 700 nm": 15, "700 to 1350 nm": 5.0}, "mean_interband_ε2_from_800_to_2500_nm": 24}, "ground_state": {"method": "r²SCAN", "program": "dft", "energy_above_hull_meV_per_atom": 61, "magnetic_order": "ferromagnetic"}, "notes_on_the_results": {"notes": ["The free electrons' plasma energy is 4.50 eV (4.7 across c and 4.1 along c). The plasmon is given for light polarised across c, where the crystal conducts best. That polarisation's ε₁ first rises through zero at 0.89 eV, but with an ε₂ of 30 that is too damped to count as a plasmon. The lowest zero that is sharp, or has little loss, is the plasmon at 16.39 eV.", "Up to 8 eV, the mean ε₂ of the transitions between bands has local peaks of 27 at 0.9 eV and 9.0 at 5.7 eV. For light polarised across c, the ε₂ of the transitions between bands is already over 1 at 0.3 eV, the lowest energy that is looked at, so no onset is given. A clear window, in which it stays under 1 just above the plasmon, is looked for only where the plasmon lies under 5 eV.", "At 633 nm, depending on the polarisation, it reflects 59% across c and 52% along c, a contrast of 7 points.", "Between 0.5 and 5 eV, a small sphere of it in water absorbs with its most prominent peak at 4.60 eV, where its cross-section for each volume is 63 μm² per μm³ and ε is −0.39 + 6.1i for the polarisation that absorbs most. The sphere's plasmon needs ε₁ near −3.5 and a small ε₂.", "From 5.68 eV to 7.19 eV, ε₁ is negative for one polarisation and positive for another, and that is the widest of several such stretches. But to count as hyperbolic it has to be larger in size than ε₂ in both, and no such range is 0.05 eV wide. Within that stretch it comes nearest at 6.50 eV, where ε is −2.3 + 7.0i across c and 2.9 + 8.7i along c.", "The remaining notes are on the crystal's structure and ground state.", "The ground state leaves out spin–orbit coupling, which is strong on Ru, and can change or remove the moments, and with them the order and any gap."]}, "run_times": {"this_property": ["r²SCAN single point with independent-particle optics (4 atoms, 4,056 k-points, 2,028-point k-mesh for the optics, 58 bands, k·p interpolation between the k-points, spin-polarised): 1.7 min on 4 vCPUs (AMD EPYC)."]}}